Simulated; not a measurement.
{"formula": "NaGeSbO5", "space_group": "C2/c", "property": "large polarons", "method": {"name": "r²SCAN, by Fröhlich's model and Feynman's solution of it, from the band masses, the Born charges and the vibrations at Γ", "program": "dft", "known_error": "In our tests on six simple semiconductors and halides, the electrons' coupling lay within 20% of the value that follows from measurements in five (listed by Devreese, arXiv:cond-mat/0004497) and was half of it in CuCl (whose measured phonon we took from memory), and holes, edges of d or f bands and compounds of Pb, Bi or Po weren't tested."}, "notes": ["Spin–orbit coupling is left out. Where an edge is made of the levels of Sb, other than s levels, it can change that carrier's mass severalfold, and the other values change with the mass.", "Masses are in electron masses, at the polar phonons' energy from each band edge, and α is the Fröhlich coupling. The model leaves out short-range forces, which can trap a carrier whatever its α.", "The remaining notes are on the crystal's structure and ground state.", "The gap in r²SCAN is typically 20 to 30% too narrow, by our tests."], "caution": "Some of these results are doubtful; see the notes after them.", "structure": {"cell": {"a": 6.742, "b": 8.904, "c": 7.248, "beta": 114.75}, "sites": [["Na", "4e", 0, 0.3331, 0.25], ["Ge", "4e", 0, 0.686, 0.25], ["Sb", "4a", 0, 0, 0], ["O", "4e", 0, 0.0785, 0.25], ["O", "8f", 0.1097, 0.2023, 0.6161], ["O", "8f", 0.192, 0.4368, 0.9213]], "relaxed_in": "r²SCAN", "starting_structure": "a measured one from the Crystallography Open Database"}, "values": {"electron_frohlich_coupling": 1.91, "electron_polaron_binding_meV": 117, "electron_polaron_mass_m_e": 0.54, "hole_frohlich_coupling": 5.29, "hole_polaron_binding_meV": 342, "hole_polaron_mass_m_e": null, "mean_longitudinal_polar_phonon_meV": 60}, "ground_state": {"method": "r²SCAN", "program": "dft", "energy_above_hull_meV_per_atom": 0, "magnetic_order": "none"}, "notes_on_the_results": {"notes": ["ε∞ is 3.29 and ε₀ is 9.36, and 1/ε∞ − 1/ε₀, as a mean over directions, is 0.196. The longitudinal polar modes that screen most lie between 32 and 109 meV. One mean stands for them only roughly.", "Electrons, at Γ: the conductivity mass is 0.38, and α uses ⟨√m⟩² = 0.38. Summed over the polar modes, α is 1.91, and with a mean phonon of 60 meV the length √(ħ/2mω) is 13.0 Å. The polaron is bound by 117 meV, and its mass is 0.54.", "Holes, at Γ: the conductivity mass is 2.5, and α uses ⟨√m⟩² = 2.9. Summed over the polar modes, α is 5.29, and with a mean phonon of 60 meV the length √(ħ/2mω) is 4.7 Å. The polaron is bound by 342 meV, and its mass is 19. With the band's anisotropy, the coupling is taken to add to the polaron's mass as α = 6.18 would in a round band. By direction and band, the masses run from about 1.3 to 6.0 or more, so one mass stands for them only roughly. The polaron's mass counts as no value, since at so strong a coupling it rises steeply with any error in α, and the carrier may trap itself.", "The remaining notes are on the crystal's structure and ground state.", "Learned potentials relaxed some other structures of this formula and put them higher, and DFT didn't calculate them, so one may still be lower."]}, "run_times": {"this_property": ["r²SCAN DFPT Γ-point phonons, permittivity and Born charges with their ground state (16 atoms, 48 k-points, further k-points of its own for the field's response): 2.0 min on 4 vCPUs (Intel Xeon 6975P-C).", "r²SCAN single point with band energies (16 atoms, 48 k-points, bands at 105 k-points): 13 s on 16 vCPUs (Intel Xeon).", "r²SCAN single point with band energies, 3 runs (16 atoms, 48 k-points): from 5 s (bands at 9 k-points) to 5 s (bands at 17 k-points) on 4 vCPUs (AMD EPYC), summing to 15 s.", "Together these used 12 vCPU-minutes."]}}